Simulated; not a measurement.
{"formula": "C18H48Si4Sn", "space_group": "R3", "property": "band gap under pressure", "method": {"name": "r²SCAN+rVV10, from cells of slightly less and more volume with the shape and atoms relaxed, at 0 K", "program": "dft", "known_error": "In our tests of r²SCAN on nine mostly stiff crystals without moments, the gap's dE/d ln V was on average 1.0 eV from the measured one and its dE/dP 7 meV per GPa, though a soft crystal's error per GPa can be many times that."}, "notes": ["Its molecules, chains or layers are only weakly bound to one another, so the modulus, and any slope per GPa, is rough.", "The slopes leave out spin–orbit coupling, which can change them.", "The remaining notes are on the crystal's structure and ground state.", "In a crystal of molecules, the gap in r²SCAN+rVV10 was typically 35 to 45% narrower than by G₀W₀ in our tests."], "structure": {"cell": {"a": 14.417, "c": 10.892}, "sites": [["Sn", "3a", 0, 0, -0.0021], ["Si", "3a", 0, 0, 0.2349], ["Si", "9b", 0.056, 0.8837, 0.3124], ["C", "9b", 0.0225, 0.1523, 0.927], ["C", "9b", 0.0232, 0.8602, 0.4807], ["C", "9b", 0.0546, 0.1699, 0.792], ["C", "9b", 0.0567, 0.2614, 0.2923], ["C", "9b", 0.0946, 0.6787, 0.9013], ["C", "9b", 0.176, 0.43, 0.615], ["H", "9b", 0.0107, 0.7545, 0.1381], ["H", "9b", -0.0091, 0.4373, 0.9911], ["H", "9b", 0.0113, 0.6964, 0.2807], ["H", "9b", 0.0385, 0.2668, 0.1959], ["H", "9b", 0.0434, 0.8683, 0.7749], ["H", "9b", 0.0598, 0.8167, 0.5208], ["H", "9b", 0.0528, 0.9351, 0.5312], ["H", "9b", 0.0609, 0.2446, 0.7588], ["H", "9b", 0.0874, 0.2149, 0.9819], ["H", "9b", 0.1007, 0.4165, 0.0112], ["H", "9b", 0.1001, 0.3631, 0.5816], ["H", "9b", 0.1105, 0.005, 0.7344], ["H", "9b", 0.1437, 0.7659, 0.9058], ["H", "9b", 0.1877, 0.1244, 0.4956], ["H", "9b", 0.1836, 0.4159, 0.712], ["H", "9b", 0.1857, 0.7595, 0.5662]], "relaxed_in": "r²SCAN+rVV10", "starting_structure": "a measured one from the Crystallography Open Database"}, "values": {"gap_slope_with_pressure_meV_per_GPa": 152, "gap_slope_with_log_volume_eV": -1.44, "least_direct_gap_slope_with_log_volume_eV": -1.67, "hydrostatic_bulk_modulus_GPa": 9.5}, "ground_state": {"method": "r²SCAN+rVV10", "program": "dft", "energy_above_hull_meV_per_atom": 82, "band_gap_eV": 4.76, "band_gap_with_spin_orbit_eV": 4.74, "magnetic_order": "none"}, "notes_on_the_results": {"notes": ["With 2% less and more volume (steps of 0.02 in ln V), and the shape and atoms relaxed, the pressure changes by +0.21 and −0.17 GPa, which is a bulk modulus of 9.5 GPa. Each 1% of volume changes a by 0.36% and c by 0.27%.", "The r²SCAN+rVV10 gap changes by +30 meV when squeezed and by −28 meV when stretched, so dE/d ln V is −1.44 eV and dE/dP is 152.3 meV per GPa.", "The least direct gap changes by +34 meV when squeezed and by −33 meV when stretched, so its dE/d ln V is −1.67 eV and its dE/dP is 176.5 meV per GPa."]}, "run_times": {"this_property": ["r²SCAN+rVV10 relaxation in a fixed cell, 5 runs (71 atoms, 4×4×4 k-mesh): from 10 s (1 step) to 77 s (7 steps) on 16 vCPUs, summing to 2.8 min.", "r²SCAN+rVV10 single point with band energies, 3 runs (71 atoms, 3×3×3 k-mesh, bands at 16 k-points): 8 to 23 s each on 16 vCPUs, summing to 49 s.", "Together these used 57 vCPU-minutes."]}}